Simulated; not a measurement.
{"formula": "Sc5TeSe4", "space_group": "Immm", "property": "relaxed structure and formation energy", "method": {"name": "r²SCAN", "program": "dft", "known_error": "On compounds other than oxides and halides in our tests, it missed measured formation enthalpies by 0.06 eV per atom and volumes by 1.6% on average. Its competing phases and elements may have used any of our builds. Put on one zero, their energies agreed within 0.13 meV per atom in nine of ten, but about one magnetic run in fifty ended in another state."}, "notes": ["A learned potential took the relaxation's first steps, and DFT finished it. No distortion of lower symmetry was looked for, except any that an order of spins or orbitals brings, so the crystal may be unstable against one.", "The values with spin–orbit coupling rest on a further run, with no atom moved. All the others leave it out.", "The hull is built from a list of measured and predicted phases of these elements, in the same method. Most of those were relaxed by a learned potential and then loosely by DFT, which in a few left the potential's cell as it was.", "In our tests the cohesive energies of 22 transition metals missed by 0.4 eV per atom on average, and a compound carries its elements' errors in proportion.", "The states at the Fermi level are averaged over about 0.1 eV.", "A label such as Sc1 counts that element's sites, in the structure's order.", "Our list of phases has no other structure of this formula, so none was compared."], "values": {"formation_energy_eV_per_atom": -1.672, "energy_above_hull_meV_per_atom": 74, "cohesive_energy_eV_per_atom": 4.92, "band_gap_eV": 0.0, "states_at_fermi_level_per_eV_per_atom": 0.64, "unenhanced_sommerfeld_coefficient_mJ_per_K2_per_mol_of_atoms": 1.51, "density_g_per_cm3": 5.19, "volume_Å3_per_atom": 21.39, "magnetic_order": "none", "formation_energy_with_spin_orbit_eV_per_atom": -1.669, "band_gap_with_spin_orbit_eV": 0.0, "states_at_fermi_level_with_spin_orbit_per_eV_per_atom": 0.64, "dimensions_of_bonding": 3, "is_polar": false, "nearest_neighbours_Å": {"Sc–Se": 2.68, "Sc–Te": 2.78}, "neighbours": {"Sc1": "4 Se at 2.78 Å and 2 Te at 2.78 Å [ScSe₄Te₂ octahedron]", "Sc2": "6 Se (2 at 2.72, 2 at 2.75 and 2 at 2.79 Å) [ScSe₆ octahedron]", "Sc3": "4 Se (2 at 2.68 and 2 at 2.79 Å) and 2 Te at 2.93 Å [ScSe₄Te₂ octahedron, angles 84 to 94°]", "Te": "6 Sc (2 at 2.78 and 4 at 2.93 Å)", "Se1": "6 Sc (2 at 2.75, 2 at 2.78 and 2 at 2.79 Å)", "Se2": "6 Sc (2 at 2.68, 2 at 2.72 and 2 at 2.79 Å)"}, "shortest_distances_of_other_pairs_Å": {"Sc–Sc": 3.72}, "lowest_mixture_of_other_formulas": [{"formula": "ScSe", "space_group": "P6_3/mmc", "share_of_atoms": 0.6, "formation_energy_eV_per_atom": -1.836, "structure_is_by_analogy": true}, {"formula": "Sc2TeSe", "space_group": "P6_3/mmc", "share_of_atoms": 0.4, "formation_energy_eV_per_atom": -1.611, "structure_is_by_analogy": true}], "energy_above_that_mixture_meV_per_atom": 74}, "structure": {"cell": {"a": 3.916, "b": 5.567, "c": 19.623}, "sites": [["Sc", "2a", 0, 0, 0], ["Sc", "4i", 0, 0, 0.199], ["Sc", "4i", 0, 0, 0.3886], ["Te", "2d", 0.5, 0, 0.5], ["Se", "4j", 0.5, 0, 0.1003], ["Se", "4j", 0.5, 0, 0.2955]], "relaxed_in": "r²SCAN", "before_relaxation": {"source": "a calculated one from the Alexandria database", "space_group": "Immm", "cell": {"a": 3.93, "b": 5.571, "c": 19.706}, "sites": [["Sc", "2a", 0, 0, 0], ["Sc", "4i", 0, 0, 0.1982], ["Sc", "4i", 0, 0, 0.3887], ["Te", "2d", 0.5, 0, 0.5], ["Se", "4j", 0.5, 0, 0.1002], ["Se", "4j", 0.5, 0, 0.2952]]}}, "notes_on_the_results": {"notes": ["Through their 2 Te and 4 Se, Sc1 and Sc3 each share edges with 12 Sc, and corners with 6 Sc (Sc–Se/Te–Sc 171 to 180°). Through its 6 Se, Sc2 shares edges with 12 Sc, and corners with 6 Sc (Sc–Se–Sc 175 to 179°).", "The formation energy is relative to hcp Sc (ferromagnetic in r²SCAN, unlike the real metal; the moments lower that metal by about 40 meV per Sc atom), trigonal Te and trigonal Se.", "The ScSe in the mixture lies 33 meV per atom below a measured form, which is in space group Fm-3m (COD 1537916).", "No lower state came from starting with parallel or opposed spins."]}, "run_times": {"relaxation_and_ground_state": ["The learned potential PET-MAD, first guess at the structure, which DFT may not use (10 atoms): 15 s on 4 vCPUs (AMD EPYC).", "r²SCAN single point, 12 runs (10 atoms): from 10 s (160 k-points, light settings) to 32 s (160 k-points, spin-polarised, light settings) on 4 vCPUs (AMD EPYC), summing to 4.1 min.", "r²SCAN single point (20 atoms, 100 k-points, spin-polarised, light settings): 24 s on 16 vCPUs (AMD EPYC).", "r²SCAN relaxation, 2 runs (10 atoms, 4 steps): 14 s (405 k-points) and 15 s (240 k-points) on 16 vCPUs (AMD EPYC).", "r²SCAN single point with band energies (10 atoms, 240 k-points, bands at 176 k-points): 16 s on 16 vCPUs (AMD EPYC).", "r²SCAN single point with density of states (10 atoms, 144 k-points, 1,152-point k-mesh for the density of states): 11 s on 16 vCPUs (AMD EPYC).", "r²SCAN+SOC single point with density of states (10 atoms, 144 k-points, 1,152-point k-mesh for the density of states): 37 s on 16 vCPUs (AMD EPYC).", "Together these used 49 vCPU-minutes."]}}